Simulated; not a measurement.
{"material": "amorphous Ta₆₉Zr₂₅Hf₆ oxide", "family": "optical oxide films and glasses", "design": {"base": "Ta", "second": "Hf", "second_percent": 6, "third": "Zr", "third_percent": 25, "fourth": null, "fourth_percent": 0}, "nominal_atomic_percent": {"Hf": 1.79, "O": 70.1, "Ta": 20.63, "Zr": 7.47}, "method": "One cell of this glass, which learned potentials quenched from the melt and DFT then relaxed. One cell's values scatter about the glass's. Springs kept the hot anions from pairing. So fast a quench leaves more disorder than a real glass has, and the composition may really crystallise or unmix. VASP then calculated the cells in r²SCAN+rVV10 at one k-point, without spin. A cell counts as relaxed if no force is over 0.15 eV/Å. A learned potential proposes how the ions follow a strain or a field, and directions in which it slides are pinned. That can leave one cell's modulus a fifth too high. The moduli are Voigt's averages, an upper bound. Neighbours are counted within 1.32 times the cation's usual distance to its three nearest anions, and their means are over the cations. The mean bond length averages each kind of bond's median. The formation energy is from the elements' crystals and molecules, whose runs had their own cutoff and k-meshes, with no correction. The electrons' responses are plain r²SCAN's. The spectrum is of independent electrons on a finer mesh, with the empty bands raised by HSE06's shift. Tauc's line is fitted where α is 30,000 to 200,000 per cm, and no gap is given where it ends well below the cells' lowest transitions. The index is at 633 nm, from ε∞ in a finite field, with that spectrum's dispersion.", "check_against_measurements": {"summary": "Against measurements on dense films and bulk glasses of oxides and oxynitrides, this method's mean error, and its root-mean-square error in a change, were: density 1% low and 5% (45 cases); Young's modulus 18% low and 21% (29 cases); index 1% high and 3% (34 cases); dielectric constant κ 3% low and 37% (76 cases); Tauc gap 13% low and 23% (31 cases, and 1 with no value). Over amorphous materials of all sorts, they were 1% high and 2% for 50 bond lengths, and 1% high and 13% for 53 coordination numbers. No formation energy or thermal conductivity was compared.", "properties": {"density": {"bar": "met", "least_change_taken_as_resolved": "12%"}, "Young's modulus": {"bar": "missed, with an error in a change of 21% (23% among films), against a bar of 11% and 64% for predicting no change", "least_change_taken_as_resolved": "26%"}, "refractive index": {"bar": "missed, with an error in a change of 4.1% among films, against a bar of 3.5% and 19% for predicting no change", "least_change_taken_as_resolved": "7%"}, "dielectric constant κ": {"bar": "missed, with an error in a change of 37% (45% among films), against a bar of 15% and 90% for predicting no change", "least_change_taken_as_resolved": "57%"}, "Tauc gap": {"bar": "missed, with an error in a change of 23%, against a bar of 9% and 39% for predicting no change", "least_change_taken_as_resolved": "26%"}, "mean bond length": {"bar": "missed, with an error in a change of 2.7% among films, against a bar of 2% and 22% for predicting no change", "least_change_taken_as_resolved": "4%"}, "mean coordination number": {"bar": "missed, with an error in a change of 13% (15% among films), against a bar of 10% and 69% for predicting no change", "least_change_taken_as_resolved": "17%"}}}, "atoms_in_the_cell": {"Hf": 2, "O": 68, "Ta": 20, "Zr": 7}, "density_g_per_cm3": 7.129, "youngs_modulus_gpa": 97.932, "mean_coordination": 5.828, "mean_bond_length_angstrom": 1.997, "formation_energy_ev_per_atom": -3.186, "bulk_modulus_gpa": 76.259, "shear_modulus_gpa": 38.077, "failures": [], "structure_from_the_learned_potential": {"cubic_cell_side_angstrom": 11.126, "positions_angstrom": {"Hf": [[3.091, 1.305, 6.06], [8.548, 9.468, 7.269]], "O": [[10.608, 10.953, 0.16], [5.062, 0.834, 5.658], [10.904, 7.237, 1.866], [3.487, 0.422, 8.044], [2.023, 2.691, 4.996], [8.319, 5.131, 8.442], [11.1, 5.82, 8.981], [1.891, 8.006, 7.811], [4.429, 7.676, 0.517], [1.522, 9.778, 2.067], [7.37, 8.705, 9.237], [7.567, 3.954, 0.778], [8.505, 8.944, 5.207], [7.611, 10.936, 10.657], [4.264, 6.837, 6.188], [5.987, 1.971, 7.922], [0.929, 5.438, 3.994], [10.995, 0.677, 3.931], [6.431, 6.347, 9.88], [4.561, 9.142, 9.164], [8.167, 2.544, 9.68], [3.567, 9.624, 6.368], [8.946, 6.886, 3.596], [10.288, 3.509, 5.253], [3.519, 2.889, 7.481], [7.434, 7.516, 6.966], [1.277, 0.669, 6.537], [5.08, 0.507, 10.025], [4.628, 4.792, 0.675], [10.522, 9.238, 3.574], [1.787, 7.994, 4.625], [1.774, 5.379, 6.878], [7.042, 2.316, 4.711], [5.57, 3.211, 10.012], [8.277, 0.183, 5.88], [10.403, 10.114, 6.354], [9.403, 10.783, 8.603], [5.494, 3.629, 2.692], [9.067, 6.914, 10.694], [9.74, 5.226, 1.138], [9.651, 7.933, 8.156], [2.846, 0.178, 4.329], [8.289, 11.003, 3.153], [0.715, 8.064, 10.699], [6.128, 7.805, 4.188], [4.186, 9.159, 3.158], [7.581, 5.285, 5.254], [6.117, 1.407, 1.378], [6.254, 9.662, 1.551], [10.745, 2.858, 0.019], [0.016, 3.097, 2.454], [8.034, 2.876, 6.884], [10.597, 6.829, 5.918], [4.073, 4.403, 5.032], [2.905, 2.463, 10.358], [1.61, 5.011, 0.284], [8.766, 1.547, 1.105], [6.696, 10.63, 7.662], [8.95, 8.897, 1.34], [8.689, 3.608, 3.167], [6.917, 6.923, 1.735], [4.175, 6.546, 3.06], [3.652, 5.886, 9.068], [5.732, 4.625, 7.704], [1.4, 10.27, 8.884], [2.056, 1.385, 1.781], [10.985, 1.618, 8.776], [2.502, 3.861, 2.563]], "Ta": [[7.146, 3.593, 8.473], [6.72, 1.248, 6.284], [5.931, 3.255, 0.838], [3.028, 9.532, 8.123], [4.73, 6.18, 10.508], [9.44, 3.355, 1.418], [8.365, 3.635, 5.014], [4.039, 4.667, 3.24], [6.205, 10.235, 9.408], [8.779, 7.068, 1.617], [4.171, 1.969, 9.079], [9.609, 10.563, 4.485], [0.709, 3.643, 4.148], [5.302, 8.081, 2.189], [0.595, 6.65, 7.436], [7.409, 0.04, 1.455], [8.239, 6.94, 8.998], [1.554, 0.2, 3.063], [0.138, 0.053, 7.845], [7.622, 7.246, 5.088]], "Zr": [[11.069, 9.231, 0.946], [3.686, 8.197, 4.901], [9.55, 1.121, 10.167], [0.061, 7.293, 4.008], [0.146, 6.201, 10.964], [3.89, 5.109, 7.036], [1.574, 3.084, 0.701]]}}, "structure_relaxed_by_dft": {"cubic_cell_side_angstrom": 10.992, "positions_angstrom": {"Hf": [[3.192, 1.087, 5.952], [8.365, 9.48, 7.265]], "O": [[10.584, 10.941, 0.109], [5.169, 0.772, 5.67], [10.748, 7.176, 1.823], [3.559, 0.473, 8.087], [2.087, 2.219, 4.527], [8.402, 5.22, 8.112], [0.006, 5.761, 8.857], [1.933, 7.914, 7.799], [4.431, 7.141, 0.198], [1.5, 9.883, 2.104], [7.125, 8.584, 9.267], [7.088, 3.434, 1.047], [8.408, 8.904, 5.233], [7.688, 10.959, 10.509], [4.23, 6.955, 5.934], [5.952, 2.133, 7.972], [0.578, 5.25, 4.002], [10.975, 0.673, 3.878], [6.525, 5.726, 9.671], [4.398, 9.224, 9.374], [8.058, 2.786, 9.716], [3.539, 9.669, 6.406], [8.772, 6.927, 3.566], [10.197, 3.209, 5.26], [3.467, 2.852, 7.173], [7.233, 7.567, 6.944], [1.354, 0.611, 6.483], [5.153, 0.95, 10.251], [4.349, 4.351, 0.838], [10.425, 9.134, 3.533], [1.905, 7.863, 4.457], [1.763, 5.326, 6.662], [7.009, 2.378, 4.763], [5.357, 3.49, 9.863], [8.267, 0.258, 5.984], [10.34, 10.002, 6.347], [9.34, 10.731, 8.555], [4.871, 2.81, 2.61], [8.993, 6.985, 10.562], [9.401, 5.178, 1.086], [9.54, 7.96, 8.09], [3.066, 10.805, 4.257], [8.175, 10.776, 3.298], [0.762, 8.053, 10.617], [5.996, 7.947, 4.033], [4.038, 8.939, 2.704], [7.509, 5.361, 5.238], [6.143, 0.919, 1.648], [6.134, 9.394, 0.839], [10.469, 2.926, 0.03], [10.874, 2.932, 2.407], [7.993, 2.956, 6.945], [10.477, 6.876, 5.868], [3.979, 4.359, 4.789], [2.758, 2.556, 10.108], [1.581, 4.992, 0.229], [8.715, 1.385, 1.252], [6.627, 10.645, 7.891], [8.782, 8.954, 1.351], [8.605, 3.746, 3.218], [6.853, 6.762, 1.636], [4.345, 6.276, 2.734], [3.624, 5.521, 8.849], [5.712, 4.629, 7.327], [1.408, 10.243, 8.93], [2.31, 1.5, 1.688], [10.867, 1.749, 8.642], [2.178, 3.971, 2.542]], "Ta": [[7.035, 3.877, 8.504], [6.748, 1.337, 6.398], [5.517, 2.54, 0.818], [2.985, 9.473, 8.181], [4.726, 5.49, 10.28], [9.058, 3.297, 1.441], [8.31, 3.681, 5.105], [3.923, 4.425, 2.949], [6.102, 10.175, 9.692], [8.685, 7.004, 1.619], [4.078, 2.135, 8.853], [9.621, 10.459, 4.53], [0.657, 3.424, 4.041], [5.171, 7.813, 1.82], [0.638, 6.595, 7.331], [7.571, 10.721, 1.496], [8.144, 6.944, 8.856], [1.768, 0.426, 3.087], [0.167, 0.13, 7.82], [7.42, 7.292, 5.032]], "Zr": [[10.978, 9.258, 0.981], [3.739, 8.47, 4.712], [9.414, 1.252, 10.055], [0.12, 7.206, 3.972], [0.124, 6.203, 10.817], [3.891, 5.16, 6.675], [1.445, 3.074, 0.638]]}}, "run_times": ["melt and quench on the learned potential PET-MAD-S 1.6 (with VASP's single points, to correct its pressure), 6 runs (97 atoms): 4,691 to 10,591 s each on 4 vCPUs (AMD EPYC, Intel Xeon).", "r²SCAN+rVV10 relaxation in VASP, 6 runs (97 atoms): 458 to 2,404 s each on 16 vCPUs (AMD EPYC, Intel Xeon).", "r²SCAN response to a field in VASP, 4 runs (97 atoms): 1,718 to 2,591 s each on 16 vCPUs (AMD EPYC, Intel Xeon).", "r²SCAN+rVV10 force constants in VASP, 4 runs (97 atoms): 584 to 822 s each on 16 vCPUs (AMD EPYC, Intel Xeon).", "r²SCAN+rVV10 elastic constants in VASP, 6 runs (97 atoms): 789 to 1,713 s each on 16 vCPUs (AMD EPYC, Intel Xeon).", "HSE06 levels in VASP, 4 runs (97 atoms): 255 to 357 s each on 16 vCPUs (AMD EPYC, Intel Xeon).", "r²SCAN optical spectrum in VASP, 4 runs (97 atoms): 573 to 1,403 s each on 16 vCPUs (AMD EPYC, Intel Xeon)."]}